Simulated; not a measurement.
{"formula": "Sb2Te3", "space_group": "R-3m", "property": "sound speeds, the Debye temperature, and rough estimates of the thermal conductivity", "method": {"name": "Christoffel's equation for sound, starting from the crystal as relaxed in rVV10", "program": "VASP 6.6.1", "run_in": "rVV10", "by_quantity": ["Debye temperature, longitudinal speed of sound, transverse speed of sound: rVV10, from the elastic constants"], "in_general": "The elastic constants, from strained cells in the ground state's own method, give the speeds and the Debye temperature. Cahill's model gives the conductivity of a glass, and Slack's formula a rough one for the crystal, with no scattering calculated and the anharmonicity guessed from Poisson's ratio. In our test on 51 measured crystals, with r²SCAN's elastic constants, Slack's was typically off by a factor of 2.6, either way. The ground state's own program gives the stresses. Our own scripts fit the elastic constants to them, and apply the published formulas."}, "caution": "Some of these results are doubtful; see the notes after them.", "structure": {"cell": {"a": 4.395, "c": 30.809}, "sites": [["Sb", "6c", 0, 0, 0.3989], ["Te", "3a", 0, 0, 0], ["Te", "6c", 0, 0, 0.2119]], "relaxed_in": "rVV10", "starting_structure": "a measured one from the Crystallography Open Database"}, "values": {"longitudinal_sound_speed_of_a_polycrystal_in_km/s": 3.19, "shear_sound_speed_of_a_polycrystal_in_km/s": 1.83, "Debye_mean_of_the_sound_speeds_in_km/s": 1.96, "highest_sound_speed_in_any_direction_in_km/s": 3.8, "lowest_sound_speed_in_any_direction_in_km/s": 1.45, "acoustic_impedance_of_a_polycrystal_in_MRayl": 19.3, "Debye_temperature_from_the_elastic_constants_in_K": 180, "least_lattice_thermal_conductivity_at_300_K_by_Cahill's_model_in_W/(m_K)": 0.35, "lattice_thermal_conductivity_at_300_K_by_Slack's_formula_in_W/(m_K)": null}, "notes_on_the_results": {"notes": ["Sound, from the elastic constants by VASP's rVV10: in a polycrystal 3.19 km/s lengthwise and 1.83 in shear, from a bulk modulus of 34.6 GPa, a shear modulus of 20.3 GPa and a density of 6.05 g/cm³. Its acoustic impedance is 19.3 MRayl.", "The three waves' speeds in km/s are 3.43, 2.52 and 1.45 along a; 2.65, 2.03 and 2.03 along c. Over all directions they range from 1.45 to 3.80.", "Debye temperature: 180 K, from a mean speed of 1.96 km/s, which is over the single crystal's directions and weights the slowest waves most.", "Cahill's model gives 0.35 W/(m K) at 300 K for the conductivity that its lattice would have as a glass, which is roughly the least that it could have.", "In rVV10 it is a metal, whose electrons carry and scatter heat, so Slack's estimate is left out.", "A strain moves atoms by up to 0.09 Å, so a constant may depend on the strain's size."]}, "run_times": {"this_calculation": ["The learned potential PET-OMat, finite-difference Hessian to precondition DFT's relaxation, 5 runs (5 atoms): 8 s each on 4 vCPUs, summing to 40 s.", "VASP, rVV10 relaxation in a fixed cell for the elastic constants, 5 runs (5 atoms, 16×16×16 k-mesh): from 9.0 min (3 steps) to 77 min (5 steps) on 16 vCPUs, summing to 4.6 h.", "VASP, rVV10 single point for the elastic constants (5 atoms, 16×16×16 k-mesh): 4.0 min on 16 vCPUs (Intel Xeon).", "Together these used 75 vCPU-hours."]}}